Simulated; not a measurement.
{"reaction": "ZrCp2Me2 → ZrCpMe2 + Cp", "what": "Loss of Cp from bis(cyclopentadienyl)dimethylzirconium as a radical, in the gas", "ligands": {"Cp": "cyclopentadienyl", "Me": "methyl"}, "about": "Each species is calculated as one uncharged molecule in vacuum, in its lowest form found, whatever its form in a real solid, liquid or vapour. Molecules are chosen to fill series, and some have never been made.", "series": ["Loss of Cp from MCp2Me2 as a radical, in the gas"], "method": {"program": "The DFT code, in Gaussian basis sets, with all electrons and scalar relativity (X2C).", "structures": "Shapes, conformers and spins were searched with the learned potential OrbMol-v2. The lowest few of each spin were then relaxed in PBE0-D3(BJ), which also gave the harmonic vibrations. That used x2c-TZVPPall on C and H, and the energies' basis on other atoms.", "energies": "Single points on those structures, each with a search for lower electronic states, in x2c-TZVPPall (quadruple zeta from K on) with added diffuse functions, and with no counterpoise correction. Open shells are unrestricted, and so is a singlet where that lowers it. Each species has the spin that is lowest in ωB97M-V, which is the main method. ωB97M(2) is a double hybrid. Its second-order term can fail badly for a partly filled d shell, above all in the first row.", "CCSD(T)": "On restricted Hartree–Fock orbitals, in x2c-TZVPPall, plus MP2's change on going to x2c-QZVPPall with added diffuse functions. Hf to Hg instead have cc-pwCVTZ-PP and cc-pwCVQZ-PP, with core potentials. The valence is correlated, with any shells just under it, and the rest is frozen. It isn't extrapolated to a complete basis.", "thermal_terms": "An ideal gas at 1 bar, of rigid rotors with PBE0-D3(BJ)'s unscaled harmonic vibrations. The entropy of modes under about 100 cm⁻¹ is damped by Grimme's formula. Only one conformer counts, so entropies and free energies of floppy molecules are rough. All the methods share these terms, and the spin–orbit shift.", "charges_and_bond_orders": "Intrinsic charges and spin populations come from the DFT code's own form of intrinsic atomic orbitals, and bond orders are Wiberg–Mayer indices in similar orbitals.", "spin_orbit_coupling": "Its shift is that of self-consistent two-component PBE0, in a triple-zeta basis with spin–orbit core potentials on heavy atoms. A light degenerate radical has its first-order lowering instead, and a free F, Cl or Br atom has its hydride's shift plus that lowering (an atom's from the DFT code's built-in PBE atom)."}, "check_against_measurements": "This reaction counts as unchecked, as the check had too few cases like it. On 30 measured transition metals' bond enthalpies (nearly all to F, Cl or methyl, and none of them to Zr or Hf), ωB97M-V is off by a mean of 18 kJ/mol (4.8%), and passes the marks that were set beforehand.", "check_of_the_search": "Of 139 random reactions that were searched again, with 2.5 times the effort and other random starts, 0 of 263 species and 2 of 32 saddles came out over 4 kJ/mol lower. The largest fall in a barrier was 41 kJ/mol (13%). The reaction enthalpies moved by a mean of 0.1 kJ/mol (0.04%). That leaves out 1 whose repeat hadn't ended.", "products_less_reactants": {"enthalpy_at_298_K_kJ_per_mol": {"ωB97M-V": 432.5, "PBE0-D3(BJ)": 418.0, "r²SCAN-D4": 407.8, "ωB97M(2)": 446.8, "CCSD(T)": 442.4}, "agreement": "The 5 values agree on its sign. They span 39 kJ/mol, or 9% of ωB97M-V's.", "its_parts_kJ_per_mol": {"ωB97M-V electronic energy": 452.4, "spin–orbit shift": -0.1, "PBE0-D3(BJ) zero-point energy": -27.2, "heating to 298 K": 7.4}, "PBE0-D3(BJ)_entropy_at_298_K_J_per_mol_K": 246, "ωB97M-V_Gibbs_energy_at_1_bar_kJ_per_mol": {"298 K": 359, "500 K": 312, "700 K": 265}, "D3(BJ)_dispersion's_part_of_PBE0's_value_kJ_per_mol": 28.2}, "the_broken_bond_in_PBE0-D3(BJ)": {"ligand": "Cp", "binds": "by 5 of its 5 possible donor atoms", "distances_Å": {"Zr–C": [2.502, 2.507, 2.535, 2.536, 2.544]}, "sum_of_those_bonds'_orders": 1.2, "ligand's_intrinsic_charge_e": -0.27, "ligand's_Bader_charge_e": -0.5, "electronic_energy_to_part_the_unrelaxed_fragments_kJ_per_mol": 488, "their_relaxation_afterwards_kJ_per_mol": {"the rest": -34, "the ligand": -16}}, "ceilings_on_the_rate": {"method": "A rough ceiling, as no path was searched: the equilibrium constant, times the rate at which the two products would rejoin if every collision of hard spheres 5 Å across did so, and at most kT/h. A barrier to rejoining, a change of spin or the need to line up makes the real rate lower, perhaps by powers of ten. It's the forward rate alone, in the high-pressure limit, so a small molecule at a reactor's pressure can be far slower, and a surface far faster. The rates aren't checked against measurements, and an error of 10 kJ/mol changes one 8-fold at 300 °C. The methods share their entropies, whose error can be tenfold too, and isn't in the spread.", "200 °C": {"log10_of_the_rate_per_s": {"PBE0-D3(BJ)": -23.8, "r²SCAN-D4": -22.6, "ωB97M(2)": -26.9, "CCSD(T)": -26.5}, "spread_across_methods_in_powers_of_ten": 4.3, "in_ωB97M-V": {"set_by": "the products' parting", "ΔH_kJ_per_mol": 433, "log10_of_the_prefactor_of_exp(−ΔH/RT)_per_s": 22.4}}, "300 °C": {"log10_of_the_rate_per_s": {"PBE0-D3(BJ)": -15.8, "r²SCAN-D4": -14.9, "ωB97M(2)": -18.5, "CCSD(T)": -18.1}, "spread_across_methods_in_powers_of_ten": 3.6, "in_ωB97M-V": {"set_by": "the products' parting", "ΔH_kJ_per_mol": 433, "log10_of_the_prefactor_of_exp(−ΔH/RT)_per_s": 22.3}}, "400 °C": {"log10_of_the_rate_per_s": {"PBE0-D3(BJ)": -10.3, "r²SCAN-D4": -9.5, "ωB97M(2)": -12.5, "CCSD(T)": -12.2}, "spread_across_methods_in_powers_of_ten": 3.0, "in_ωB97M-V": {"set_by": "the products' parting", "ΔH_kJ_per_mol": 432, "log10_of_the_prefactor_of_exp(−ΔH/RT)_per_s": 22.1}}}, "species": [{"species": "ZrCp2Me2", "name": "bis(cyclopentadienyl)dimethylzirconium", "formula": "C12H16Zr", "spin": "singlet", "starts_relaxed": {"by the learned potential": 32, "by DFT, until clearly higher": 1}, "in_PBE0-D3(BJ)": {"bonds_to_the_centre": [{"ligand": "Cp", "count": 2, "binds": "by 5 of its 5 possible donor atoms", "distances_Å": {"Zr–C": [2.502, 2.507, 2.535, 2.536, 2.544]}, "sum_of_those_bonds'_orders": 1.2, "ligand's_intrinsic_charge_e": -0.27}, {"ligand": "Me", "count": 2, "distances_Å": {"Zr–C": 2.268}, "bond_order": 0.82, "relaxed_force_constant_N_per_m": 161, "ligand's_intrinsic_charge_e": -0.38}], "angles_degrees": {"C–Zr–C": [100], "C–Zr–Cp": [105], "Cp–Zr–Cp": [133]}, "centre's_charge_e": {"intrinsic": 1.31, "Bader": 2.1}, "dipole_moment_D": 1.8, "highest_filled_level_eV": -6.81, "orbital_gap_eV": 5.77, "zero_point_energy_kJ_per_mol": 627.3, "entropy_at_298_K_J_per_mol_K": 487, "strongest_harmonic_infrared_bands_[cm⁻¹,km/mol]": [[471, 35], [497, 39], [819, 344], [1044, 47], [3098, 80]], "atoms_Å": "Zr 0.000 0.000 0.000; C -1.224 -0.955 -2.015; C 0.061 -0.595 -2.464; C 0.178 0.805 -2.368; C -1.043 1.310 -1.860; C -1.910 0.219 -1.652; H -1.606 -1.961 -1.935; H 0.828 -1.275 -2.800; H 1.040 1.391 -2.644; H -1.277 2.348 -1.682; H -2.913 0.271 -1.261; C 0.789 2.283 0.673; C 0.276 1.710 1.851; C 1.105 0.627 2.204; C 2.138 0.534 1.253; C 1.941 1.551 0.298; H 0.384 3.136 0.152; H -0.610 2.027 2.379; H 0.955 -0.036 3.043; H 2.927 -0.201 1.244; H 2.570 1.749 -0.556; C 1.049 -2.010 0.072; H 1.237 -2.284 1.116; H 2.010 -2.048 -0.450; H 0.410 -2.781 -0.369; C -1.815 -0.471 1.278; H -2.351 -1.322 0.846; H -2.535 0.347 1.379; H -1.498 -0.750 2.288"}}, {"species": "ZrCpMe2", "name": "(cyclopentadienyl)dimethylzirconium", "formula": "C7H11Zr", "spin": "doublet", "⟨S²⟩_in_ωB97M-V": 0.752, "starts_relaxed": {"by the learned potential": 24, "by DFT, until clearly higher": 2}, "in_PBE0-D3(BJ)": {"bonds_to_the_centre": [{"ligand": "Cp", "count": 1, "binds": "by 5 of its 5 possible donor atoms", "distances_Å": {"Zr–C": [2.444, 2.49, 2.491, 2.534, 2.535]}, "sum_of_those_bonds'_orders": 1.3, "ligand's_intrinsic_charge_e": -0.32}, {"ligand": "Me", "count": 2, "distances_Å": {"Zr–C": 2.235}, "bond_order": 0.82, "relaxed_force_constant_N_per_m": 148, "ligand's_intrinsic_charge_e": -0.42}], "angles_degrees": {"C–Zr–C": [115], "C–Zr–Cp": [118]}, "centre's_charge_e": {"intrinsic": 1.17, "Bader": 1.78}, "centre's_intrinsic_spin_population": 0.99, "dipole_moment_D": 1.08, "highest_filled_level_eV": -4.53, "orbital_gap_eV": 3.25, "zero_point_energy_kJ_per_mol": 394.7, "entropy_at_298_K_J_per_mol_K": 446, "strongest_harmonic_infrared_bands_[cm⁻¹,km/mol]": [[501, 63], [521, 50], [805, 95], [1036, 34], [1144, 58]], "atoms_Å": "Zr 0.000 0.000 0.000; C -2.086 -1.189 -0.664; C -2.347 0.168 -0.943; C -2.363 0.872 0.279; C -2.112 -0.047 1.318; C -1.918 -1.324 0.736; H -2.000 -1.981 -1.390; H -2.500 0.599 -1.921; H -2.531 1.932 0.394; H -2.051 0.185 2.370; H -1.726 -2.243 1.268; C 1.105 0.604 1.847; H 2.150 0.277 1.744; H 1.116 1.706 1.857; H 0.755 0.279 2.828; C 1.149 -1.275 -1.432; H 1.172 -0.726 -2.388; H 2.188 -1.336 -1.077; H 0.818 -2.290 -1.655"}}, {"species": "Cp", "name": "cyclopentadienyl radical", "formula": "C5H5", "smiles": "[CH]1C=CC=C1", "spin": "doublet", "⟨S²⟩_in_ωB97M-V": 0.767}], "run_times": ["search over shapes, conformers and spins, with the learned potential OrbMol-v2, 3 runs (10 to 29 atoms): 20 to 319 s each on 4 vCPUs (AMD EPYC).", "PBE0-D3(BJ) relaxations and vibrations, in the DFT code (29 atoms): 222 s on 16 vCPUs (AMD EPYC).", "single points in four functionals, with PBE0's charges and bond orders, in the DFT code (29 atoms): 196 s on 16 vCPUs (AMD EPYC).", "PBE0-D3(BJ) relaxations and vibrations, in the DFT code (19 atoms): 731 s on 8 vCPUs (AMD EPYC).", "single points in four functionals, with PBE0's charges and bond orders, in the DFT code (19 atoms): 356 s on 8 vCPUs (AMD EPYC).", "PBE0-D3(BJ) relaxations and vibrations, in the DFT code (10 atoms): 28 s on 4 vCPUs (AMD EPYC).", "single points in four functionals, with PBE0's charges and bond orders, in the DFT code (10 atoms): 54 s on 4 vCPUs (AMD EPYC).", "PBE0 single points without and with spin–orbit coupling, in the DFT code, 2 runs (19 to 29 atoms): 42 to 145 s each on 8 vCPUs (AMD EPYC).", "CCSD(T) in a triple-zeta basis, and MP2 in a quadruple-zeta one, in the DFT code (29 atoms): 64 s on one H200.", "CCSD(T) in a triple-zeta basis, and MP2 in a quadruple-zeta one, in the DFT code, in which at least one calculation stopped for want of memory (19 atoms): 417 s on 16 vCPUs (AMD EPYC).", "CCSD(T) in a triple-zeta basis, and MP2 in a quadruple-zeta one, in the DFT code (19 atoms): 1,482 s on 32 vCPUs (AMD EPYC).", "PBE0 single points without and with spin–orbit coupling, in the DFT code (10 atoms): 14 s on 4 vCPUs (AMD EPYC).", "CCSD(T) in a triple-zeta basis, and MP2 in a quadruple-zeta one, in the DFT code (10 atoms): 66 s on 8 vCPUs (AMD EPYC).", "PBE0-D3(BJ) single points of the two unrelaxed fragments, in the DFT code (19 atoms): 23 s on 8 vCPUs (AMD EPYC)."]}